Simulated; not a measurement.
{"formula": "CeZnPN", "space_group": "R-3m", "property": "electric field gradients and quadrupole couplings", "method": {"name": "r²SCAN", "program": "dft", "known_error": "In our tests on 74 crystals, 83 quadrupole couplings of various elements lay typically 10% from the measured ones, and within 25% four times in five, though small ones can be far off."}, "notes": ["The gradients are for atoms at rest. Vzz is the tensor's principal value of largest size. A coupling is the size of eQVzz/h, for the isotope's tabulated quadrupole moment Q (Stone, IAEA, INDC(NDS)-0833, 2021).", "Spin–orbit coupling is left out, which can move the gradients at and beside Ce. In our tests it moved some heavy elements' by next to nothing, and Bi's in Bi₂Se₃ by over half."], "structure": {"cell": {"a": 3.938, "c": 30.756}, "sites": [["Ce", "6c", 0, 0, 0.1209], ["Zn", "6c", 0, 0, 0.3033], ["P", "6c", 0, 0, 0.386], ["N", "6c", 0, 0, 0.1948]], "relaxed_in": "r²SCAN", "starting_structure": "a calculated one, made by putting other elements into a structure from the Materials Project or the Crystallography Open Database and relaxing it with the learned potential PET-OMat"}, "values": {"sites": {"Ce": {"Vzz_1e21_V_per_m2": null}, "Zn": {"Vzz_1e21_V_per_m2": 3.19, "asymmetry": 0.0, "isotope": "67Zn", "quadrupole_coupling_size_MHz": 9.41, "highest_NQR_line_MHz": 2.82}, "P": {"Vzz_1e21_V_per_m2": 0.32, "asymmetry": 0.0}, "N": {"Vzz_1e21_V_per_m2": -0.32, "asymmetry": 0.0, "Vzz_axis": "along c (towards a neighbouring Ce)", "isotope": "14N", "quadrupole_coupling_size_MHz": 0.16, "highest_NQR_line_MHz": 0.12}}}, "ground_state": {"method": "r²SCAN", "program": "dft", "energy_above_hull_meV_per_atom": 0, "magnetic_order": "none"}, "notes_on_the_results": {"notes": ["In 10²¹ V/m², Vzz comes out as +3.64 (asymmetry 0.00) at Ce. That isn't given as a value, since the f shell may be partly filled, and this calculation can't be relied on for which of its orbitals are filled.", "By Löwdin's projections, N's p orbital along the axis of Vzz holds 1.33 electrons, and the two across it 1.32 each on average. These counts move charge from anions to cations, so they compare only between sites with like neighbours, and to about 0.03 electron. In our tests an imbalance of under 0.2 electron followed the gradient poorly.", "The remaining notes are on the crystal's structure and ground state.", "At its size, the gap in r²SCAN is typically 20 to 40% too narrow, by our tests, and can be under half the real one."]}, "run_times": {"this_property": ["r²SCAN single point with electric field gradients (8 atoms, 392 k-points): 23 s on 4 vCPUs (Intel Xeon).", "r²SCAN single point (8 atoms, 392 k-points): 37 s on 4 vCPUs (Intel Xeon).", "Together these used 4.0 vCPU-minutes."]}}